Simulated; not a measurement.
{"formula": "Ag2SO4", "space_group": "Fddd", "property": "Seebeck coefficient against doping and temperature", "of": {"carriers": "holes"}, "method": {"name": "Boltzmann equation at a constant relaxation time, on HSE06's bands with spin–orbit coupling, as our own script fitted them to its levels and r²SCAN's", "program": "The DFT code and BoltzTraP2 26.3.1"}, "notes": ["BoltzTraP2 interpolated the bands from 222 k-points that symmetry leaves distinct, and misses further points near the edges by about 1 meV.", "Each mass is that of one parabolic band with as many holes and the same conductivity or Seebeck coefficient.", "The values without an axis are for grains of all orientations side by side.", "While one sign of carrier conducts, the coefficient depends on how the relaxation time changes with energy, and not on its length. The second set of values has scattering in proportion to the density of states, which in doped crystals missed measurements by more, nearly always falling short, and sometimes had the wrong sign.", "Doping only moves the Fermi level in the static crystal's bands, which is crude at 10²¹ per cm³. Phonon drag and polarons are left out, and whether the crystal can be so doped or so heated isn't calculated.", "The remaining notes are on the crystal's structure and ground state.", "r²SCAN puts Cu's and Ag's filled d levels too high, so such a compound's gap is typically 0.8 to 1.5 eV too narrow, and can close."], "caution": "Some of these results are doubtful; see the notes after them.", "structure": {"origin_choice": 2, "cell": {"a": 5.573, "b": 10.963, "c": 12.541}, "sites": [["Ag", "16f", 0.125, 0.4263, 0.125], ["S", "8a", 0.125, 0.125, 0.125], ["O", "32h", 0.0267, 0.2955, 0.4436]], "relaxed_in": "r²SCAN", "starting_structure": "a measured one from the Crystallography Open Database"}, "values": {"net_doping_per_cm3": [1e+18, 1e+19, 1e+20, 1e+21], "seebeck_coefficient_microvolt_per_K": {"300 K": [678, 481, 289, 121], "600 K": [766, 568, 370, 178], "900 K": [803, 605, 406, 210]}, "seebeck_coefficient_with_scattering_by_density_of_states_microvolt_per_K": {"300 K": [577, 381, 198, 77], "600 K": [702, 504, 309, 135], "900 K": [758, 560, 363, 174]}, "seebeck_coefficient_by_axis_microvolt_per_K": {"a": {"300 K": [682, 485, 293, 123], "600 K": [766, 568, 370, 177], "900 K": [801, 603, 405, 208]}, "b": {"300 K": [673, 475, 283, 113], "600 K": [760, 562, 364, 174], "900 K": [803, 605, 407, 212]}, "c": {"300 K": [678, 480, 290, 125], "600 K": [770, 571, 374, 182], "900 K": [804, 606, 408, 210]}}, "conductivity_over_relaxation_time_1e18_per_ohm_m_s": {"300 K": [0.015, 0.15, 1.4, 13], "600 K": [0.012, 0.12, 1.2, 11], "900 K": [0.0097, 0.097, 0.96, 9.0]}, "conductivity_over_relaxation_time_by_axis_1e18_per_ohm_m_s": {"a": {"300 K": [0.018, 0.18, 1.8, 16], "600 K": [0.015, 0.15, 1.5, 14], "900 K": [0.012, 0.12, 1.2, 11]}, "b": {"300 K": [0.011, 0.11, 1.0, 8.9], "600 K": [0.0082, 0.081, 0.81, 7.3], "900 K": [0.0066, 0.066, 0.66, 6.1]}, "c": {"300 K": [0.015, 0.15, 1.5, 13], "600 K": [0.012, 0.12, 1.2, 11], "900 K": [0.01, 0.1, 1.0, 9.6]}}, "fermi_level_below_the_valence_band_top_eV": {"300 K": [-0.13, -0.07, -0.01, 0.08], "600 K": [-0.33, -0.21, -0.09, 0.04], "900 K": [-0.56, -0.38, -0.2, 0.0]}, "conductivity_mass_in_electron_masses": {"300 K": [1.9, 1.9, 2.0, 2.2], "600 K": [2.4, 2.4, 2.4, 2.6], "900 K": [2.9, 2.9, 2.9, 3.1]}, "seebeck_mass_in_electron_masses": {"300 K": [4.2, 4.2, 4.3, 4.6], "600 K": [4.1, 4.1, 4.1, 4.0], "900 K": [3.7, 3.7, 3.6, 3.5]}, "highest_power_factor_over_relaxation_time_1e10_W_per_m_K2_s": {"300 K": 19, "600 K": 34, "900 K": 39}, "doping_at_that_power_factor_per_cm3": {"300 K": 7e+20, "600 K": 1e+21, "900 K": 1e+21}, "seebeck_coefficient_at_that_power_factor_microvolt_per_K": {"300 K": 147, "600 K": 178, "900 K": 210}, "gap_of_these_bands_eV": 2.98}, "ground_state": {"method": "r²SCAN", "program": "dft", "energy_above_hull_meV_per_atom": 0, "magnetic_order": "none"}, "notes_on_the_results": {"notes": ["The bands are r²SCAN's, corrected by a fit to HSE06's own levels at 38 k-points. Near the edges the fit misses a point that is left out of it by about 2 meV, on average.", "The bands have a gap of 2.98 eV, against a gap of 1.67 eV in r²SCAN with spin–orbit coupling.", "Within 0.3 eV of their top, the valence bands have maxima at a point near k = (0, 0, 0.83) (2 valleys) and at a point near k = (0.67, 0, 0) (2 valleys, 0.28 eV lower). Here k is in the reciprocal axes of the conventional cell. Valleys with a barrier of under 15 meV between them count as one.", "The highest power factor is sought among the dopings of 10¹⁷ to 10²¹ per cm³ that give the coefficient the carriers' own sign, and leave the Fermi level within 0.5 eV of the gap. At 600 and 900 K it is still rising at one of those limits.", "The remaining notes are on the crystal's structure and ground state.", "Its cell's b ends 7% longer than in the measured structure from which it began, which is beyond the usual error."], "on_the_method": {"known_error": "In our only tests with gaps over 1 eV in r²SCAN, on three oxides and TiCoSb, whose gaps reach 2.2 eV, it fell short of all 14 measured coefficients, typically by a third."}}, "run_times": {"this_property": ["r²SCAN+SOC single point with band energies, 6 runs (14 atoms, 4×4×4 k-mesh): from 11 s (bands at 8 k-points) to 28 s (bands at 74 k-points) on 16 vCPUs (AMD EPYC), summing to 1.9 min.", "Gaussian-process model of a hybrid's correction to the bands, 3 runs: 1 to 2 s each on 4 vCPUs (Intel Xeon), summing to 4 s.", "HSE06+SOC single point with band energies, 2 runs (14 atoms, 3×3×3 k-mesh, light settings): 2.0 min (bands at 12 k-points) and 3.0 min (bands at 18 k-points) on 16 vCPUs (AMD EPYC).", "BoltzTraP2, band interpolation and Boltzmann transport (14 atoms, 9 bands, 222 irreducible k-points): 5 s on 4 vCPUs (Intel Xeon).", "BoltzTraP2, band interpolation and search for valleys (14 atoms, 9 bands, 222 irreducible k-points): 2 s on 4 vCPUs (Intel Xeon).", "Together these used 1.8 vCPU-hours."]}}